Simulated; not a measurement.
{"series": "Wet etching by water, with 6 further water molecules: Si–NHSiH₃, with OH or F on the centre", "what_changes": "the number of F groups on the centre", "about": "These values are gathered from the members' own records, and the series may have further members that aren't given here. A pair of members is compared in the methods that have both. The methods disagree on it if two put it in opposite orders, each by more than any stated margin, and it's otherwise too close to tell if one is within that margin. Signs are counted likewise. A percentage is null where the mean size is within the margin. Agreement between methods doesn't show that they're right.", "quantities": [{"quantity": "the free-energy barrier at 25 °C, in kJ/mol, as the largest rise from the separate reactants, their complex or an intermediate", "methods_and_checks": ["Each cluster is a free molecule, whose name gives the bond that breaks after a dash, or as atoms 1 and 2 of its SMILES, and one step's rate isn't a film's etch rate. The functionals' values are def2-TZVPD single points by PySCF 2.15.1, in SMD water unless another continuum is named, on B3LYP-D4's structures, which a learned potential proposed, and with B3LYP-D4's vibrations. Any CCSD(T) is Psi4 1.11's DLPNO, with MP2's correction to the basis limit and ωB97M-V's solvation. The separate reactants are the cluster alone, and the etchant with its waters, each at 1 mol/L but for water, which is pure. Every method's barrier is along the path whose top is the lowest found by ωB97M-V, though it may start from a minimum beside that path, and every method's highest free energy is on that same path, which needn't be the lowest by the other methods. These calculations missed their check against measurements. ωB97M-V's barriers are 13 kJ/mol (17%) off on average for molecules in water, and order 49 of 53 clearly different pairs rightly, but its differences are about as far off as the measured ones are large. Against films' etch rates it's 27 kJ/mol (30%) off for Si, Ge and their compounds, and 44 (54%) too low for metals' oxides. It orders only 24 of 35 clear pairs of films rightly, and wrongly makes nitride faster than silica in dilute HF, and Ge slower than Si in H₂O₂."], "members": [{"member": "Si(OH)₃–NHSiH₃", "note": "Associative.", "ωB97M-V": 71.1, "PBE0-D3(BJ)": 68.2, "r²SCAN-D4": 59.8, "LC-ωPBE-D3(BJ)": 70.9, "ωB97M-V in C-PCM": 78.4}, {"member": "SiF₃–NHSiH₃", "note": "Associative. Its record lists a doubt.", "ωB97M-V": 25.8, "PBE0-D3(BJ)": 25.6, "r²SCAN-D4": 24.2, "LC-ωPBE-D3(BJ)": 26.8, "ωB97M-V in C-PCM": 31.9}], "agreement": {"margin": 4.0, "all methods": {"on_each_member's_sign": {"agree": 2, "disagree": 0}, "on_each_pair's_order": {"agree": 1, "disagree": 0}}, "PBE0-D3(BJ) against ωB97M-V": {"on_each_member's_sign": {"agree": 2, "disagree": 0}, "on_each_pair's_order": {"agree": 1, "disagree": 0}, "mean_difference": -1.55, "mean_absolute_difference_as_percent_of_the_mean_size": 3.2, "mean_absolute_difference_in_changes_between_members_as_percent_of_their_mean_size": 6.0}, "r²SCAN-D4 against ωB97M-V": {"on_each_member's_sign": {"agree": 2, "disagree": 0}, "on_each_pair's_order": {"agree": 1, "disagree": 0}, "mean_difference": -6.45, "mean_absolute_difference_as_percent_of_the_mean_size": 13.3, "mean_absolute_difference_in_changes_between_members_as_percent_of_their_mean_size": 21.4}, "LC-ωPBE-D3(BJ) against ωB97M-V": {"on_each_member's_sign": {"agree": 2, "disagree": 0}, "on_each_pair's_order": {"agree": 1, "disagree": 0}, "mean_difference": 0.4, "mean_absolute_difference_as_percent_of_the_mean_size": 1.2, "mean_absolute_difference_in_changes_between_members_as_percent_of_their_mean_size": 2.6}, "ωB97M-V in C-PCM against ωB97M-V": {"on_each_member's_sign": {"agree": 2, "disagree": 0}, "on_each_pair's_order": {"agree": 1, "disagree": 0}, "mean_difference": 6.7, "mean_absolute_difference_as_percent_of_the_mean_size": 13.8, "mean_absolute_difference_in_changes_between_members_as_percent_of_their_mean_size": 2.6}}}, {"quantity": "the path's highest free energy above the separate reactants at 25 °C, in kJ/mol", "methods_and_checks": ["Each cluster is a free molecule, whose name gives the bond that breaks after a dash, or as atoms 1 and 2 of its SMILES, and one step's rate isn't a film's etch rate. The functionals' values are def2-TZVPD single points by PySCF 2.15.1, in SMD water unless another continuum is named, on B3LYP-D4's structures, which a learned potential proposed, and with B3LYP-D4's vibrations. Any CCSD(T) is Psi4 1.11's DLPNO, with MP2's correction to the basis limit and ωB97M-V's solvation. The separate reactants are the cluster alone, and the etchant with its waters, each at 1 mol/L but for water, which is pure. Every method's barrier is along the path whose top is the lowest found by ωB97M-V, though it may start from a minimum beside that path, and every method's highest free energy is on that same path, which needn't be the lowest by the other methods. These calculations missed their check against measurements. ωB97M-V's barriers are 13 kJ/mol (17%) off on average for molecules in water, and order 49 of 53 clearly different pairs rightly, but its differences are about as far off as the measured ones are large. Against films' etch rates it's 27 kJ/mol (30%) off for Si, Ge and their compounds, and 44 (54%) too low for metals' oxides. It orders only 24 of 35 clear pairs of films rightly, and wrongly makes nitride faster than silica in dilute HF, and Ge slower than Si in H₂O₂."], "members": [{"member": "Si(OH)₃–NHSiH₃", "ωB97M-V": 71.1, "PBE0-D3(BJ)": 68.2, "r²SCAN-D4": 59.8, "LC-ωPBE-D3(BJ)": 70.9, "ωB97M-V in C-PCM": 78.4}, {"member": "SiF₃–NHSiH₃", "ωB97M-V": 25.8, "PBE0-D3(BJ)": 25.6, "r²SCAN-D4": 24.2, "LC-ωPBE-D3(BJ)": 26.8, "ωB97M-V in C-PCM": 31.9}], "agreement": {"margin": 4.0, "all methods": {"on_each_member's_sign": {"agree": 2, "disagree": 0}, "on_each_pair's_order": {"agree": 1, "disagree": 0}}, "PBE0-D3(BJ) against ωB97M-V": {"on_each_member's_sign": {"agree": 2, "disagree": 0}, "on_each_pair's_order": {"agree": 1, "disagree": 0}, "mean_difference": -1.55, "mean_absolute_difference_as_percent_of_the_mean_size": 3.2, "mean_absolute_difference_in_changes_between_members_as_percent_of_their_mean_size": 6.0}, "r²SCAN-D4 against ωB97M-V": {"on_each_member's_sign": {"agree": 2, "disagree": 0}, "on_each_pair's_order": {"agree": 1, "disagree": 0}, "mean_difference": -6.45, "mean_absolute_difference_as_percent_of_the_mean_size": 13.3, "mean_absolute_difference_in_changes_between_members_as_percent_of_their_mean_size": 21.4}, "LC-ωPBE-D3(BJ) against ωB97M-V": {"on_each_member's_sign": {"agree": 2, "disagree": 0}, "on_each_pair's_order": {"agree": 1, "disagree": 0}, "mean_difference": 0.4, "mean_absolute_difference_as_percent_of_the_mean_size": 1.2, "mean_absolute_difference_in_changes_between_members_as_percent_of_their_mean_size": 2.6}, "ωB97M-V in C-PCM against ωB97M-V": {"on_each_member's_sign": {"agree": 2, "disagree": 0}, "on_each_pair's_order": {"agree": 1, "disagree": 0}, "mean_difference": 6.7, "mean_absolute_difference_as_percent_of_the_mean_size": 13.8, "mean_absolute_difference_in_changes_between_members_as_percent_of_their_mean_size": 2.6}}}, {"quantity": "the free energy of the whole reaction with the neutral reagent, between separate molecules with no explicit water at 25 °C, in kJ/mol", "methods_and_checks": ["Each cluster is a free molecule, whose name gives the bond that breaks after a dash, or as atoms 1 and 2 of its SMILES, and one step's rate isn't a film's etch rate. The functionals' values are def2-TZVPD single points by PySCF 2.15.1, in SMD water unless another continuum is named, on B3LYP-D4's structures, which a learned potential proposed, and with B3LYP-D4's vibrations. Any CCSD(T) is Psi4 1.11's DLPNO, with MP2's correction to the basis limit and ωB97M-V's solvation. The separate reactants are the cluster alone, and the etchant with its waters, each at 1 mol/L but for water, which is pure.", "Against eight measured equilibria, ωB97M-V's net reactions are 28 kJ/mol (109%) too favourable for the four in which HF replaces a borate's OH, and 6 (47%) off on average for the rest."], "members": [{"member": "Si(OH)₃–NHSiH₃", "ωB97M-V": -37.4, "PBE0-D3(BJ)": -35.2, "r²SCAN-D4": -40.4, "LC-ωPBE-D3(BJ)": -33.6, "CCSD(T)": -36.3, "ωB97M-V in C-PCM": -41.5}, {"member": "SiF₃–NHSiH₃", "ωB97M-V": -30.4, "PBE0-D3(BJ)": -28.5, "r²SCAN-D4": -34.3, "LC-ωPBE-D3(BJ)": -26.5, "CCSD(T)": -30.7, "ωB97M-V in C-PCM": -35.9}], "agreement": {"margin": 4.0, "all methods": {"on_each_member's_sign": {"agree": 2, "disagree": 0}, "on_each_pair's_order": {"agree": 1, "disagree": 0}}, "PBE0-D3(BJ) against ωB97M-V": {"on_each_member's_sign": {"agree": 2, "disagree": 0}, "on_each_pair's_order": {"agree": 1, "disagree": 0}, "mean_difference": 2.05, "mean_absolute_difference_as_percent_of_the_mean_size": 6.0, "mean_absolute_difference_in_changes_between_members_as_percent_of_their_mean_size": 4.3}, "r²SCAN-D4 against ωB97M-V": {"on_each_member's_sign": {"agree": 2, "disagree": 0}, "on_each_pair's_order": {"agree": 1, "disagree": 0}, "mean_difference": -3.45, "mean_absolute_difference_as_percent_of_the_mean_size": 10.2, "mean_absolute_difference_in_changes_between_members_as_percent_of_their_mean_size": 12.9}, "LC-ωPBE-D3(BJ) against ωB97M-V": {"on_each_member's_sign": {"agree": 2, "disagree": 0}, "on_each_pair's_order": {"agree": 1, "disagree": 0}, "mean_difference": 3.85, "mean_absolute_difference_as_percent_of_the_mean_size": 11.4, "mean_absolute_difference_in_changes_between_members_as_percent_of_their_mean_size": 1.4}, "CCSD(T) against ωB97M-V": {"on_each_member's_sign": {"agree": 2, "disagree": 0}, "on_each_pair's_order": {"agree": 1, "disagree": 0}, "mean_difference": 0.4, "mean_absolute_difference_as_percent_of_the_mean_size": 2.1, "mean_absolute_difference_in_changes_between_members_as_percent_of_their_mean_size": 20.0}, "ωB97M-V in C-PCM against ωB97M-V": {"on_each_member's_sign": {"agree": 2, "disagree": 0}, "on_each_pair's_order": {"agree": 1, "disagree": 0}, "mean_difference": -4.8, "mean_absolute_difference_as_percent_of_the_mean_size": 14.2, "mean_absolute_difference_in_changes_between_members_as_percent_of_their_mean_size": 20.0}}}]}